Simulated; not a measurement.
{"step": "CCN* → CN* + C*", "face": "Ru(10-15)", "about": "Part of a survey of atoms and small clusters of C, B, Si and P, some with N or O, which a precursor or co-reactant might leave in the thermal atomic layer deposition of Ru on itself. The slab was cut from the crystal at rev-vdW-DF2's lattice (a = 2.711, c = 4.276 Å), and is 7.2 Å thick, with its lowest 50% of atoms held. It has narrow (0001) terraces, between steps of both close-packed sorts. In rev-vdW-DF2's tests of this slab with Cl, CO and an adatom, a finer k-mesh than the energies' moved an energy of adsorption by up to 0.01 eV (0.6%), a wider cell (where the site was the same) by 0.01 eV (0.6%), and more held layers by 0.13 eV (7.0%), where the percentages are of those energies' mean size.", "method": "Plane-wave PAW DFT in our DFT code. rev-vdW-DF2 made the structures and vibrations, from starts that learned potentials proposed, and r²SCAN+rVV10, optB88-vdW and RPBE are single points on those structures. optB88-vdW is close kin to rev-vdW-DF2, so their agreement shows little, and RPBE has no dispersion, so it binds large fragments too weakly. A star marks what is adsorbed. Each fragment is alone in its cell on a clean face, where a film that grows is crowded and rough. Energies are electronic, with no zero-point energy unless they say so. The slab is Ru80, with its lowest 40 atoms held, in a cell of 1.35 nm² by 22.5 Å, with a dipole correction. Its k-mesh is 2×2 shifted for structures and 3×3 for energies, which are extrapolated from a Gaussian smearing of 0.2 eV. Each energy had a search for lower electronic states. rev-vdW-DF2's also tested for a magnet, and the other methods have spin only where it found one. Wavenumbers are with the slab held still, so by the reduced mass the stretch of a bond to one of its atoms is too low, by up to about half where that atom is much the lighter. Reactants and products are each at their lowest found, and apart, from runs that aren't among those timed here. Atoms count as bonded within 1.22 times the sum of their covalent radii plus 0.1 Å, and hollows of different stacking aren't told apart.", "search": "The learned potential PET-MAD began 18 scans and 40 guesses with the bonds half made, and refined the lowest, which it also tried at 24 other places. Another learned potential climbed from 32 copies of the lowest tops. DFT tried 2 of the lowest paths, and a lower one may exist. Moves between sites and conformers are taken to be faster than the step. One calculator jumped between all these structures, which is the likely cause of any warning on its trajectory's energy.", "known_errors": ["Against 15 barriers of small molecules on Ru, Rh, Ir and NiAl, derived from measurements (three are those of functionals that match molecular beams, one of them RPBE), the mean absolute error was 0.41 eV (46% of the mean size) in rev-vdW-DF2, 0.50 (55%) in r²SCAN+rVV10, 0.35 (39%) in optB88-vdW and 0.16 (18%) in RPBE. On average rev-vdW-DF2 put the 7 from the gas 0.56 eV (77%) too low, the 5 splittings on the surface 0.29 eV (31%) too low and the 3 recombinations 0.28 eV (22%) too high. In rev-vdW-DF2, 29 differences between them of over 0.2 eV (0.87 on average) were 58% off, and 86% had the right sign. So rev-vdW-DF2 missed our pass mark (0.2 eV and 25%, with differences under 50% off and 85% right in sign). RPBE met it. Trends between faces are barely tested. No measured case had a halogen, a precursor or a large ligand, or was on Mo or a silicide.", "No measured case had B, Si, P, a bare cluster or a C–C scission, and the error in an energy of formation grows with each atom.", "A random 162 steps were searched again on PET-MAD alone, about three times as hard and from another seed. In rev-vdW-DF2 its top was over 0.1 eV lower (about 14% of a typical barrier) in 24, and that much higher in 11. Only 10 of the lower ones were converged saddles that lead to the products, and those were at most 0.5 eV lower.", "As a test of the program alone, VASP made r²SCAN+rVV10 single points on the same structures for 1099 steps of smaller fragments without spin. Its barriers differed from our DFT code's by a mean 0.004 eV (0.6% of their mean size), and by at most 0.03."], "outcome": "The top is a saddle that was converged on DFT's forces, with a negative curvature along its mode. DFT relaxations from its two sides gave the structures before and after it. Those could stop at 0.05 eV/Å, so either may be a shelf and no true minimum.", "top_above_the_reactants_eV": {"rev-vdW-DF2": 1.1, "r²SCAN+rVV10": 1.17, "optB88-vdW": 1.08, "RPBE": 1.01, "range": "0.16 eV, 15% of their mean size (0.09 eV without RPBE)"}, "reaction_energy_eV": {"rev-vdW-DF2": -0.79, "r²SCAN+rVV10": -0.79, "optB88-vdW": -0.67, "RPBE": -0.66, "range": "0.13 eV, 18% of their mean size (0.12 eV without RPBE)", "signs": "agree"}, "rates": {"about": "By transition-state theory, at kT/h over the highest in free energy of the top and the two sides, with no tunnelling, diffusion or count of equivalent paths. Where two fragments meet, a constant is per site, and is to be multiplied by both coverages. The adsorbate's atoms vibrate harmonically on a rigid slab, with imaginary modes and those under 50 cm⁻¹ raised to that, which understates the entropy of what is loosely bound.", "°C": [200, 300, 400], "forward": {"rev-vdW-DF2_zero_point_change_to_the_top_eV": -0.05, "rev-vdW-DF2_prefactor_over_the_top_at_300_°C_per_s": "6.0e+12", "log10_rate_constant_per_s": {"rev-vdW-DF2": [1.6, 3.6, 5.0], "r²SCAN+rVV10": [0.8, 2.9, 4.4], "optB88-vdW": [1.9, 3.8, 5.2], "RPBE": [2.5, 4.3, 5.6], "range": [1.7, 1.4, 1.2], "range_without_RPBE": [1.1, 0.9, 0.8]}}, "backward": {"rev-vdW-DF2_zero_point_change_to_the_top_eV": -0.01, "rev-vdW-DF2_prefactor_over_the_top_at_300_°C_per_s": "1.1e+13", "log10_rate_constant_per_s": {"rev-vdW-DF2": [-7.0, -3.5, -1.0], "r²SCAN+rVV10": [-7.9, -4.2, -1.6], "optB88-vdW": [-5.5, -2.2, 0.1], "RPBE": [-4.8, -1.7, 0.6], "range": [3.1, 2.5, 2.2], "range_without_RPBE": [2.4, 2.0, 1.7]}}}, "in_rev-vdW-DF2": {"apart": {"CCN*": "C to 3 Ru; C to 2 Ru; N to 2 Ru", "C*": "C to 5 Ru", "CN*": "C to 3 Ru; N to 2 Ru"}, "along_the_path": {"before": {"eV_against_the_top_on_the_structures_mesh": -1.09, "parting_C1–C2_Å": 1.35, "bonded": "C to 3 Ru; C to 2 Ru; N to 2 Ru"}, "top": {"eV_against_the_top_on_the_structures_mesh": 0.0, "parting_C1–C2_Å": 2.01, "bonded": "C to 3 Ru; C to 2 Ru; N to 1 Ru"}, "after": {"eV_against_the_top_on_the_structures_mesh": -0.72, "parting_C1–C2_Å": 3.34, "bonded": "C to 3 Ru; C to 2 Ru; N to 1 Ru"}}, "at_the_top": {"bonds_to_the_slab_Å": {"C1–Ru(s)": [1.94, 1.97, 1.99], "C2–Ru(s)": [2.03, 2.23], "N3–Ru(s)": [2.08]}, "own_bonds_Å": {"C2–N3": 1.24}, "bader_charge_e": -1.14, "bader_charges_e": {"C1": -0.55, "C2": 0.5, "N3": -1.09}, "work_function_eV": {"clean": 4.87, "with_it": 5.18}, "d_band_centre_of_the_bonded_atoms_when_clean_eV": -1.45, "largest_move_of_a_slab_atom_Å": 0.12, "wavenumbers_cm-1": "449i 187 256 340 409 452 493 540 1592", "structure_Å": "C1 0.00 0.00 -0.18; C2 1.57 0.27 1.05; N3 1.90 -0.72 1.70; Ru(s) 0.28 1.44 -1.49; Ru(s) 0.60 -1.38 -1.47; Ru(s) -1.86 -0.22 -0.65; Ru(s) 2.55 1.63 -0.09; Ru(s) 2.90 -1.11 -0.08"}}, "run_times": ["a search for a fragment's poses with the learned potential PET-MAD (83 atoms): 371 s on 16 vCPUs (Intel Xeon).", "a search for a step's saddles with the learned potential PET-MAD (83 atoms): 376 s on 16 vCPUs (AMD EPYC).", "rev-vdW-DF2 search for a saddle and its ends in our DFT code, with the learned potential PET-MAD choosing the steps (83 atoms): 1,036 s on 16 vCPUs (Intel Xeon).", "rev-vdW-DF2 relaxation of a slab in our DFT code (80 atoms): 45 s on 16 vCPUs (AMD EPYC).", "rev-vdW-DF2 single point on a slab in our DFT code, with a search for lower electronic states, 3 runs (80 to 83 atoms): 29 to 625 s each on 16 vCPUs (AMD EPYC, Intel Xeon).", "r²SCAN+rVV10 single point on a slab in our DFT code, with a search for lower electronic states, 2 runs (80 to 83 atoms): 156 to 212 s each on 16 vCPUs (AMD EPYC).", "optB88-vdW single point on a slab in our DFT code, with a search for lower electronic states, 2 runs (80 to 83 atoms): 54 to 110 s each on 16 vCPUs (AMD EPYC, Intel Xeon).", "RPBE single point on a slab in our DFT code, with a search for lower electronic states, 2 runs (80 to 83 atoms): 37 to 68 s each on 16 vCPUs (AMD EPYC, Intel Xeon).", "searches for saddles and their ends with a learned potential, and not DFT (83 atoms): 20 s on one shared H100.", "rev-vdW-DF2 force constants of an adsorbate by finite differences in our DFT code (83 atoms): 313 s on 16 vCPUs (AMD EPYC)."]}